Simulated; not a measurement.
{"formula": "Ba2YCoO5", "space_group": "P2_1/c", "property": "electronic permittivity and Born charges", "method": {"name": "HSE06 perturbation theory, with the ions held, on the structure from r²SCAN+U (U = 2.3 eV on Co), in its magnetic order", "program": "dft", "known_error": "In our tests of HSE06 on 15 magnetic insulators, beside four in which it gave no value or didn't finish, the electronic permittivity was typically 6% from the measured one, and no crystal's mean error was much over 10%, except in two compounds of Eu, whose values were 20 and 51% too high."}, "notes": ["The indices and the reflectance, at normal incidence, hold well below the gap and above the vibrations, and the polarisability is by Clausius and Mossotti's relation. A single permittivity is a mean over directions, and the single index and the reflectance follow from the mean electronic permittivity. The principal indices are listed lowest first, and the birefringence is their spread.", "Tensors have x along a and y in the plane of a and b, and a Born tensor is that of the atom at its site's listed position, with a row for each direction of the field. An element's sites are numbered in the structure's order.", "The structure's stability wasn't tested in HSE06.", "The remaining notes are on the crystal's structure and ground state.", "In our tests on oxides, the gap in r²SCAN with a U missed measured ones by 0.5 eV on average, and was about as often too wide as too narrow.", "r²SCAN+U can choose the wrong magnetic order, or give one to a crystal that really has none."], "structure": {"cell": {"a": 7.913, "b": 6.103, "c": 14.521, "beta": 121.57}, "sites": [["Ba", "4e", 0.1118, 0.2423, 0.1174], ["Ba", "4e", 0.3696, 0.738, 0.3601], ["Y", "4e", 0.1336, 0.2462, 0.3714], ["Co", "4e", 0.3464, 0.7393, 0.0924], ["O", "4e", 0.0276, 0.5507, 0.7744], ["O", "4e", 0.1638, 0.7411, 0.6343], ["O", "4e", 0.2555, 0.5349, 0.4856], ["O", "4e", 0.2866, 0.0368, 0.5225], ["O", "4e", 0.384, 0.2364, 0.8306]], "relaxed_in": "r²SCAN+U (U = 2.3 eV on Co)", "starting_structure": "a calculated one from the Materials Project"}, "values": {"electronic_permittivity": 4.0, "refractive_index": 2.0, "principal_refractive_indices": [1.97, 1.973, 2.053], "birefringence": 0.083, "reflectance_below_the_gap": 0.111, "electronic_polarisability_Å3_per_formula_unit": 17.8, "electronic_permittivity_tensor": [[4.2, 0, 0.07], [0, 3.88, 0], [0.07, 0, 3.91]], "born_charges_e": [{"site": "Ba1", "mean": 2.69, "tensor": [[2.61, 0.02, 0.07], [0.07, 2.59, 0.06], [-0.08, 0.14, 2.86]]}, {"site": "Ba2", "mean": 2.68, "tensor": [[2.66, 0, 0.1], [0.06, 2.62, -0.04], [0.16, -0.15, 2.76]]}, {"site": "Y", "mean": 4.29, "tensor": [[4.26, 0.01, -0.16], [0.03, 4.35, -0.09], [0.11, 0.13, 4.27]]}, {"site": "Co", "mean": 2.82, "tensor": [[3.74, -0.04, 0.29], [-0.03, 2.32, 0.08], [0.18, 0.07, 2.4]]}, {"site": "O1", "mean": -2.8, "tensor": [[-2.46, -0.02, 0.05], [0.05, -2.92, 0.61], [-0.15, 0.76, -3.04]]}, {"site": "O2", "mean": -2.42, "tensor": [[-3.65, -0.1, 0.4], [-0.13, -1.65, 0.02], [0.66, 0.02, -1.97]]}, {"site": "O3", "mean": -2.45, "tensor": [[-1.94, -0.01, 0.06], [0, -2.79, -0.66], [0.06, -0.6, -2.61]]}, {"site": "O4", "mean": -2.39, "tensor": [[-1.89, -0.07, -0.06], [-0.07, -2.86, 0.66], [-0.02, 0.56, -2.42]]}, {"site": "O5", "mean": -2.42, "tensor": [[-3.34, -0.09, -0.75], [-0.11, -1.67, -0.05], [-0.93, -0.06, -2.25]]}]}, "ground_state": {"method": "r²SCAN+U", "program": "dft", "energy_above_hull_meV_per_atom": 2, "magnetic_order": "antiferromagnetic"}, "run_times": {"this_property": ["HSE06 single point (36 atoms, 8 k-points, spin-polarised): 12 min on 16 vCPUs (AMD EPYC).", "HSE06 DFPT permittivity and Born charges with their ground state (36 atoms, 8 k-points, further k-points of its own for the field's response, spin-polarised): 19 min on 32 vCPUs (AMD EPYC).", "Together these used 14 vCPU-hours."]}}